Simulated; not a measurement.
{"formula": "Zr3AlB4", "space_group": "Pmmm", "property": "Bader charges", "method": {"name": "r²SCAN, with Bader's analysis of the density", "program": "our DFT code", "known_error": "In our tests on over 100 crystals, our DFT code's and VASP's mean charges of an element differed by 0.01 e in the median, and by about 0.3 e at most, in perchlorates, where our DFT code's match a calculation with all the electrons."}, "notes": ["Sites are numbered by element in the order of the structure's list, and are given only where an element's atoms differ by 0.05 e or more.", "A Bader charge is not an oxidation state: in a salt it's usually smaller, and in an alloy it also counts how the atoms share the space.", "Our own script averages the atoms' charges, and gives any maximum of the density on a bond between two like atoms of a non-metal or metalloid to those atoms.", "Electrons between the atoms, as in an electride, count as an atom's unless the density has a maximum there."], "values": {"mean_charges_e": {"Zr": 1.46, "Al": 0.01, "B": -1.1}, "charges_of_unlike_sites_e": {"Zr1": 1.65, "Zr2": 1.37, "B1": -1.36, "B2": -0.84}, "mean_basin_volumes_Å3": {"Zr": 13.1, "Al": 15.9, "B": 10.9}}, "structure": {"cell": {"a": 3.18, "b": 3.585, "c": 8.684}, "sites": [["Zr", "1a", 0, 0, 0], ["Zr", "2s", 0.5, 0, 0.3096], ["Al", "1g", 0, 0.5, 0.5], ["B", "2r", 0, 0.5, 0.2112], ["B", "2t", 0.5, 0.5, 0.1087]], "relaxed_in": "r²SCAN", "starting_structure": "a calculated one from the Open Quantum Materials Database"}, "ground_state": {"method": "r²SCAN", "program": "our DFT code", "energy_above_hull_meV_per_atom": 73, "magnetic_order": "none"}, "run_times": {"this_property": ["Our DFT code, r²SCAN single point with Bader charges (8 atoms, 880 k-points): 19 s on 4 vCPUs (AMD EPYC)."]}}